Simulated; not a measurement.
{"formula": "Cu4PtO5", "space_group": "P2/m", "property": "refractive index and optical absorption", "method": {"name": "r²SCAN by independent particles, moved to HSE06's gap, without excitons, local fields, phonons or spin–orbit coupling", "program": "dft", "known_error": "We have no test on magnets, and in our tests on 54 other crystals with direct gaps over 1.2 eV, it missed the refractive index measured below the gap by 3% on average."}, "notes": ["The onsets share the error of HSE06's gap. In our tests on nine magnetic oxides of copper, HSE06's gap was always wider than the measured one, by 1.4 eV on average.", "The remaining notes are on the crystal's structure and ground state.", "r²SCAN binds monovalent Cu in oxides too weakly against divalent Cu and the metal, by about 0.1 eV for each Cu atom in our test against measurement. So it makes Cu₂O unstable against CuO and Cu, though the real one is stable.", "r²SCAN can choose the wrong magnetic order, or give one to a crystal that really has none."], "caution": "Some of these results are doubtful; see the notes after them.", "values": {"refractive_index_at_long_wavelengths": 2.76, "electronic_permittivity": 7.62, "refractive_index_at_589_nm": 3.34, "refractive_index_at_589_nm_by_polarisation": {"at 50° from c": 2.86, "along b": 3.44, "at 40° from a": 3.66}, "birefringence_at_long_wavelengths": 0.335, "birefringence_at_589_nm": 0.793, "abbe_number": null, "onset_of_direct_absorption_at_1_per_μm_eV": 2.16, "onset_above_band_gap_eV": 0.11, "onset_of_direct_absorption_at_10_per_μm_eV": 2.41, "direct_absorption_at_589_nm_per_μm": 0, "efficiency_of_an_ideal_solar_cell_0.5_μm_thick_by_direct_absorption_percent": 18.1}, "structure": {"cell": {"a": 4.172, "b": 5.17, "c": 10.552, "beta": 100.32}, "sites": [["Cu", "1a", 0, 0, 0], ["Cu", "1e", 0.5, 0.5, 0], ["Cu", "2m", 0.2013, 0, 0.3955], ["Cu", "2m", 0.4096, 0, 0.8063], ["Cu", "2n", 0.0673, 0.5, 0.1992], ["Pt", "2n", 0.3081, 0.5, 0.6063], ["O", "2k", 0, 0.2434, 0.5], ["O", "4o", 0.2067, 0.2486, 0.9045], ["O", "4o", 0.3814, 0.249, 0.29]], "relaxed_in": "r²SCAN", "starting_structure": "a calculated one from the Materials Project"}, "ground_state": {"method": "r²SCAN", "program": "dft", "energy_above_hull_meV_per_atom": 17, "magnetic_order": "antiferromagnetic"}, "notes_on_the_results": {"notes": ["Every transition is moved up by 1.67 eV, which makes the least direct gap 2.12 eV, as in HSE06. The band gap in HSE06 is 2.04 eV, and without phonons nothing is absorbed between the two.", "The transition across r²SCAN's least direct gap is forbidden or nearly so: its Kane energy 2|p|²/m is under 0.01 eV. No transition at that point up to 3.0 eV higher has a mean Kane energy of 1 eV.", "Some polarisation reaches 1 per μm at 2.13 eV, and at 2.25 eV all of them do, a spread of 0.13 eV. The first polarisation lies along a and the last at 49° from a, 48° apart.", "Up to 9 eV, the mean ε₂, smoothed, has peaks of 9.9 at 2.9 eV and 7.0 at 6.6 eV.", "The mean index rises by 0.7486 from 656 to 486 nm, for an Abbe number of 3.1, which doesn't count, since the crystal absorbs at or near those wavelengths.", "Sunlight (AM1.5G) offers 13.7 mA/cm² above the band gap of 2.04 eV, of which a film 500 nm thick on a mirror, with no reflection at its front, absorbs 11.3 by direct transitions. With only the radiative loss of a perfect absorber with that gap, a film's efficiency would be 18.1%. That is as uncertain as the absorption near the edge.", "The shift exceeds the gap that it corrects, so the strength of the absorption near the edge is uncertain. Where that absorption is strong, the index is uncertain too, even at long wavelengths. In a magnet one shift for all transitions is crude, and those within an ion's own shell, which colour many such crystals, are missing. Its magnetic order, with its orbitals, has less symmetry than the given structure, and so adds to any difference between polarisations. Domains, or warmth, would average that part out. If p, d or f levels of Pt form a band edge, spin–orbit coupling mixes them, which can brighten a weak or forbidden transition, though not one that parity forbids, and can shrink the spread between polarisations.", "The remaining notes are on the crystal's structure and ground state.", "In its magnetic order, a distortion shifts atoms by up to 0.03 Å, which is averaged out in the structure that is given.", "The ground state's band edges weren't searched for again with spin–orbit coupling, so its gap with that may be too wide.", "Without a U, the gap in r²SCAN of a compound with moments on an open d shell can be several times too narrow."]}, "run_times": {"this_property": ["HSE06 single point with band energies (40 atoms, 18 k-points, bands at 10 k-points, spin-polarised): 4.3 min on 32 vCPUs (AMD EPYC).", "r²SCAN single point with independent-particle optics, 2 runs (40 atoms, 90 k-points, spin-polarised): 2.7 min (1 k-point for the optics, 65 empty bands) and 88 min (124 empty bands) on 16 vCPUs (AMD EPYC).", "Together these used 27 vCPU-hours."]}}